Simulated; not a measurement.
{"formula": "MnPt5As", "space_group": "P4/mmm", "property": "Bader charges", "method": {"name": "r²SCAN, with Bader's analysis of the density", "program": "our DFT code", "known_error": "In our tests on over 100 crystals, our DFT code's and VASP's mean charges of an element differed by 0.01 e in the median, and by about 0.3 e at most, in perchlorates, where our DFT code's match a calculation with all the electrons."}, "notes": ["Sites are numbered by element in the order of the structure's list, and are given only where an element's atoms differ by 0.05 e or more.", "A Bader charge is not an oxidation state: in a salt it's usually smaller, and in an alloy it also counts how the atoms share the space.", "Our own script averages the atoms' charges, and gives any maximum of the density on a bond between two like atoms of a non-metal or metalloid to those atoms.", "Electrons between the atoms, as in an electride, count as an atom's unless the density has a maximum there.", "The values leave out spin–orbit coupling.", "The remaining notes are on the crystal's structure and ground state.", "r²SCAN can give a metal moments that are too large, or that the real one lacks, and can choose the wrong order."], "values": {"mean_charges_e": {"Mn": 1.16, "Pt": -0.32, "As": 0.44}, "charges_of_unlike_sites_e": {"Pt1": -0.39, "Pt2": -0.3}, "mean_basin_volumes_Å3": {"Mn": 9.7, "Pt": 17.6, "As": 12.8}}, "structure": {"cell": {"a": 3.947, "c": 7.104}, "sites": [["Mn", "1a", 0, 0, 0], ["Pt", "1c", 0.5, 0.5, 0], ["Pt", "4i", 0, 0.5, 0.2772], ["As", "1d", 0.5, 0.5, 0.5]], "relaxed_in": "r²SCAN", "starting_structure": "a calculated one, made by putting other elements into a structure from the Materials Project or the Crystallography Open Database and relaxing it with the learned potential PET-OMat"}, "ground_state": {"method": "r²SCAN", "program": "our DFT code", "energy_above_hull_meV_per_atom": 0, "magnetic_order": "ferromagnetic"}, "run_times": {"this_property": ["Our DFT code, r²SCAN single point with Bader charges (7 atoms, 784 k-points, spin-polarised): 72 s on 4 vCPUs (AMD EPYC)."]}}